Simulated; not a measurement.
{"material": "amorphous SiO₂/largely crystalline HfO₂ with an oxide layer of 75% Zr and 25% Na", "family": "dipole layers between amorphous silica and largely crystalline hafnia", "design": {"dopant": "Zr", "codopant": "Na", "share": 25}, "added_cations_1e14_per_cm2": {"Na": 1.81, "Zr": 5.44}, "method": "Learned potentials made this structure. NEP89 quenched the two films, and PET-MAD relaxed them, and then, with every mass set to 25 u, melted the middle of the stack at 5000 K, held it at 3200 K for 4.5 ps, cooled it to 1400 K in 9 ps and then to 100 K, and relaxed it. r²SCAN at 500 eV (PAW, Γ point, dipole correction) then relaxed it for up to 12 steps, towards 0.12 eV/Å. Atoms tagged 0 stayed where the potentials put them, and those tagged 2 moved as one body. The undoped stacks' and crystalline oxides' values were calculated beforehand in the DFT code, with the same PAW files. A threshold shift is the vacuum step of a blank, which is the same stack with a layer of HfO₂, less this stack's.", "check_against_measurements": "This method missed its check: for six elements, differences between mean shifts were 0.32 V off, where 0.25 was allowed and predicting no change gives 0.44. That supports a large change's direction, and not its size. The other quantities are unchecked. No measured shift was compared for Na. No measured shift was compared for Zr.", "limits": "There is no silicon channel, gate metal or fixed charge, and the layer was put at the interface by hand. The potentials have no explicit long-range electrostatics. PET-MAD's energies favour large dipoles more than r²SCAN's do, so it probably exaggerates differences between layers. The slab's free faces can set its gap. The melt's height is fixed by an assumed volume for each oxide, which the added thickness mostly repeats.", "note": "This is one small glass. Its step scatters from glass to glass by 0.6 to 1.2 V, depending on the layer, so only the mean of many is a prediction. A state's shares are as the DFT code divides it among the atoms, and another division would give other shares.", "zero_of_the_shifts": "The blank only adds HfO₂ to HfO₂, which should shift nothing, yet its vacuum step lies 0.26 ± 0.05 V from that of the stack with no layer, for an unknown cause. So the zero of these shifts is unsure by about that much, and those from the blank were mostly more negative than the measured ones.", "threshold_shift_of_all_cells_V": {"mean": -0.462, "standard_error": 0.076, "cells": 128, "mean_from_the_stack_with_no_layer": -0.198}, "r2SCAN": {"vacuum_step_hafnia_less_silica_eV": -0.591, "slab_gap_eV": 4.209, "highest_filled_state_shares": {"Si": 0.0, "O": 0.95, "Hf": 0.04, "Zr": 0.01, "Na": 0.0}, "lowest_empty_state_shares": {"Si": 0.0, "O": 0.43, "Hf": 0.54, "Zr": 0.02, "Na": 0.0}, "threshold_shift_V": -1.431, "largest_force_left_eV_per_angstrom": 0.089, "dopants": {"Na": {"effective_coordination_number": 3.53, "oxygen_bond_angstrom": 2.303, "share_of_its_oxygens_on_Si": 0.86, "share_of_its_oxygens_on_Hf": 0.29}, "Zr": {"effective_coordination_number": 5.15, "oxygen_bond_angstrom": 2.074, "share_of_its_oxygens_on_Si": 0.4, "share_of_its_oxygens_on_Hf": 0.6}}, "Si_O_Si_bridges": 42, "oxygens_on_one_Si": 12, "O_O_bonds": 0}, "structure_from_the_learned_potentials": {"cell_angstrom": [10.5, 10.5, 29.0], "elements": "Si O O Si O O Si O O O O O O O O O O O Si Si O Si O O O O Si Si O O Si O O Si Si O Si O Si Si O O O O Si Si O O O O O O O Si Si O O O Si Si Si O O Si O O O Si O O O Si O Hf Hf O Hf O O O Hf O O Hf O O O O O O Hf Hf Hf O O O O Hf O Hf Hf O O Hf Hf O O Hf O Hf Hf O Hf O Hf O Hf O O O O O Hf O O Hf O O O Hf O O O O O O O O O O O Hf O Hf O O Zr O O Zr Zr O O Na Zr O Na Zr O Zr O O O O O", "tags": "110110010111001001101111011001000100010100000111100100100011011010001010111222122112212221121211222211121221122221121111221122121121211221221112111111111111111111111", "positions_angstrom": [[5.235, 9.548, 11.032], [3.554, 6.841, 9.741], [6.627, 9.704, 5.482], [6.39, 0.49, 13.437], [7.617, 5.424, 12.588], [6.718, 4.893, 7.675], [4.509, 2.993, 8.388], [5.892, 2.897, 9.207], [7.6, 8.615, 7.773], [5.12, 8.486, 14.987], [5.297, 5.672, 11.345], [6.593, 9.495, 10.14], [5.556, 5.339, 5.338], [1.045, 4.351, 5.999], [4.048, 9.899, 9.994], [8.348, 3.036, 8.339], [1.243, 9.675, 5.612], [7.437, 4.489, 10.359], [1.264, 6.417, 11.409], [0.204, 8.68, 6.389], [4.822, 8.142, 11.702], [1.362, 0.986, 14.171], [1.778, 0.704, 12.628], [0.862, 7.644, 10.412], [4.457, 6.346, 7.458], [7.311, 9.678, 13.884], [4.126, 6.773, 11.246], [7.862, 9.688, 6.558], [9.864, 2.401, 6.302], [1.358, 5.053, 10.501], [4.021, 10.445, 8.498], [7.293, 3.114, 5.89], [2.915, 6.08, 5.365], [0.78, 3.588, 9.938], [3.371, 5.82, 8.521], [4.822, 3.277, 6.809], [7.117, 3.914, 8.919], [9.901, 1.366, 11.774], [1.555, 5.878, 6.254], [6.926, 5.792, 11.212], [3.652, 4.265, 8.938], [3.831, 10.454, 5.378], [1.917, 5.953, 7.836], [3.85, 1.557, 8.588], [6.113, 4.17, 6.337], [0.905, 1.052, 11.293], [7.316, 7.035, 10.183], [0.338, 6.508, 12.763], [5.358, 0.088, 12.224], [1.891, 1.73, 6.231], [5.171, 9.845, 7.516], [1.607, 2.372, 10.664], [8.015, 0.734, 7.047], [0.844, 2.901, 6.735], [0.069, 6.712, 14.403], [9.223, 9.119, 5.88], [2.683, 10.059, 7.663], [0.941, 3.118, 8.349], [0.213, 8.928, 9.625], [7.641, 8.473, 9.439], [2.395, 0.167, 6.176], [2.778, 6.469, 12.112], [0.918, 5.597, 15.247], [8.362, 2.306, 6.868], [0.868, 10.266, 10.276], [4.749, 7.971, 5.459], [0.517, 7.113, 5.997], [4.431, 6.442, 5.844], [9.115, 8.92, 9.987], [0.293, 8.938, 7.996], [9.809, 3.652, 10.535], [5.069, 9.499, 5.917], [7.282, 3.959, 19.676], [6.951, 2.002, 19.595], [0.223, 1.913, 19.142], [3.719, 9.12, 21.842], [4.837, 7.372, 22.131], [6.202, 0.369, 23.604], [5.378, 5.262, 17.574], [3.718, 5.626, 21.843], [4.834, 0.371, 22.129], [7.788, 6.333, 19.006], [5.299, 0.501, 19.935], [7.5, 9.114, 23.232], [3.719, 2.123, 21.841], [6.284, 7.975, 17.237], [8.97, 5.618, 21.843], [6.246, 2.115, 21.645], [8.644, 0.365, 23.654], [8.724, 1.958, 18.843], [7.821, 4.823, 14.703], [2.252, 9.119, 23.236], [8.963, 4.556, 18.324], [3.395, 3.873, 23.655], [2.086, 6.851, 19.283], [10.398, 3.375, 17.441], [8.644, 3.863, 23.653], [4.834, 3.874, 22.129], [8.649, 7.367, 23.66], [7.497, 2.114, 23.23], [4.779, 6.67, 16.165], [5.685, 2.364, 18.125], [4.727, 10.216, 17.519], [2.249, 2.121, 23.231], [5.185, 3.547, 16.384], [0.953, 3.872, 23.605], [8.971, 9.114, 21.842], [5.77, 9.078, 18.993], [6.474, 6.39, 15.018], [10.088, 7.366, 22.134], [10.084, 3.866, 22.13], [1.0, 9.11, 21.652], [7.499, 5.616, 23.232], [2.228, 2.619, 18.912], [1.388, 8.896, 19.655], [3.401, 7.374, 23.662], [3.833, 1.299, 18.611], [2.129, 4.853, 17.67], [1.596, 2.506, 14.696], [0.04, 0.124, 19.985], [6.248, 9.113, 21.648], [6.207, 7.367, 23.605], [1.651, 3.003, 16.686], [6.303, 3.538, 14.823], [6.203, 3.87, 23.603], [2.249, 5.622, 23.235], [2.775, 10.233, 19.271], [0.996, 2.115, 21.647], [4.259, 4.286, 19.967], [5.953, 5.535, 19.48], [6.247, 5.617, 21.647], [5.403, 0.804, 14.699], [0.997, 5.615, 21.649], [0.064, 3.948, 19.939], [3.608, 2.159, 16.677], [3.395, 0.373, 23.654], [8.968, 2.114, 21.839], [2.228, 10.428, 15.115], [0.958, 7.366, 23.61], [0.953, 0.371, 23.604], [7.638, 9.435, 19.122], [2.192, 4.876, 19.705], [7.962, 4.444, 16.674], [10.085, 0.366, 22.13], [3.962, 4.927, 15.509], [9.987, 6.226, 17.701], [1.405, 6.711, 17.025], [9.243, 3.704, 13.761], [10.354, 0.428, 14.47], [4.161, 10.052, 15.629], [8.913, 7.928, 18.511], [0.59, 8.632, 17.81], [0.649, 8.056, 15.16], [2.472, 4.565, 13.799], [8.68, 3.002, 12.089], [5.123, 7.374, 19.916], [9.1, 10.018, 12.625], [7.291, 8.214, 15.322], [0.818, 1.031, 17.265], [0.147, 9.852, 16.162], [10.108, 7.714, 20.058], [8.808, 9.035, 16.512], [7.335, 1.624, 12.794], [8.951, 6.771, 14.657], [3.144, 7.713, 16.634]]}, "structure_after_r2SCAN": {"cell_angstrom": [10.5, 10.5, 29.0], "elements": "Si O O Si O O Si O O O O O O O O O O O Si Si O Si O O O O Si Si O O Si O O Si Si O Si O Si Si O O O O Si Si O O O O O O O Si Si O O O Si Si Si O O Si O O O Si O O O Si O Hf Hf O Hf O O O Hf O O Hf O O O O O O Hf Hf Hf O O O O Hf O Hf Hf O O Hf Hf O O Hf O Hf Hf O Hf O Hf O Hf O O O O O Hf O O Hf O O O Hf O O O O O O O O O O O Hf O Hf O O Zr O O Zr Zr O O Na Zr O Na Zr O Zr O O O O O", "tags": "110110010111001001101111011001000100010100000111100100100011011010001010111222122112212221121211222211121221122221121111221122121121211221221112111111111111111111111", "positions_angstrom": [[5.299, 9.604, 11.006], [3.639, 6.853, 9.718], [6.627, 9.704, 5.482], [6.499, 0.55, 13.345], [7.795, 5.537, 12.503], [6.718, 4.893, 7.675], [4.509, 2.993, 8.388], [5.892, 2.903, 9.204], [7.6, 8.615, 7.773], [5.291, 8.498, 14.672], [5.385, 5.708, 11.356], [6.658, 9.547, 10.117], [5.556, 5.339, 5.338], [1.045, 4.351, 5.999], [4.079, 9.902, 9.986], [8.348, 3.036, 8.339], [1.243, 9.675, 5.612], [7.452, 4.501, 10.342], [1.364, 6.513, 11.342], [0.204, 8.68, 6.389], [4.928, 8.182, 11.663], [1.588, 1.124, 13.987], [1.951, 0.75, 12.446], [0.991, 7.764, 10.372], [4.457, 6.346, 7.458], [7.47, 9.747, 13.687], [4.228, 6.818, 11.219], [7.862, 9.688, 6.558], [9.864, 2.401, 6.302], [1.454, 5.162, 10.418], [4.021, 10.445, 8.498], [7.293, 3.114, 5.89], [2.915, 6.08, 5.365], [0.843, 3.693, 9.901], [3.371, 5.82, 8.521], [4.822, 3.277, 6.809], [7.117, 3.914, 8.919], [10.013, 1.462, 11.652], [1.555, 5.878, 6.254], [7.013, 5.84, 11.173], [3.652, 4.265, 8.938], [3.831, 10.454, 5.378], [1.917, 5.953, 7.836], [3.85, 1.557, 8.588], [6.113, 4.17, 6.337], [1.016, 1.154, 11.18], [7.365, 7.059, 10.117], [0.421, 6.603, 12.658], [5.419, 0.18, 12.156], [1.891, 1.73, 6.231], [5.171, 9.845, 7.516], [1.706, 2.512, 10.626], [8.015, 0.734, 7.047], [0.844, 2.901, 6.735], [0.244, 6.812, 14.297], [9.223, 9.119, 5.88], [2.683, 10.059, 7.663], [0.941, 3.118, 8.349], [0.264, 9.004, 9.607], [7.693, 8.512, 9.432], [2.395, 0.167, 6.176], [2.868, 6.536, 12.072], [1.151, 5.706, 15.095], [8.362, 2.306, 6.868], [0.922, 10.383, 10.145], [4.749, 7.971, 5.459], [0.517, 7.113, 5.997], [4.431, 6.442, 5.844], [9.17, 8.956, 9.986], [0.293, 8.938, 7.996], [9.873, 3.801, 10.47], [5.069, 9.499, 5.917], [7.467, 4.158, 19.46], [7.186, 2.206, 19.355], [0.468, 2.109, 18.859], [3.93, 9.33, 21.581], [5.047, 7.582, 21.87], [6.412, 0.579, 23.342], [5.548, 5.43, 17.328], [3.928, 5.835, 21.582], [5.045, 0.581, 21.867], [7.98, 6.524, 18.724], [5.51, 0.712, 19.698], [7.71, 9.324, 22.971], [3.93, 2.333, 21.58], [6.399, 8.205, 16.984], [9.18, 5.828, 21.582], [6.456, 2.325, 21.384], [8.854, 0.575, 23.392], [8.96, 2.264, 18.59], [8.027, 4.917, 14.589], [2.462, 9.329, 22.974], [9.176, 4.714, 18.136], [3.606, 4.082, 23.394], [2.276, 7.097, 19.027], [10.641, 3.624, 17.183], [8.854, 4.073, 23.391], [5.044, 4.083, 21.868], [8.859, 7.576, 23.398], [7.707, 2.324, 22.968], [4.919, 6.759, 15.888], [5.932, 2.526, 17.872], [4.825, 10.407, 17.358], [2.459, 2.331, 22.97], [5.422, 3.686, 16.159], [1.163, 4.081, 23.344], [9.181, 9.324, 21.581], [5.958, 9.296, 18.772], [6.671, 6.465, 14.896], [10.298, 7.576, 21.873], [10.294, 4.076, 21.868], [1.21, 9.32, 21.39], [7.71, 5.825, 22.971], [2.413, 2.907, 18.678], [1.586, 9.154, 19.417], [3.611, 7.583, 23.4], [4.034, 1.565, 18.399], [2.394, 5.13, 17.446], [1.843, 2.656, 14.44], [0.189, 0.331, 19.719], [6.458, 9.322, 21.386], [6.418, 7.576, 23.344], [1.882, 3.344, 16.396], [6.489, 3.662, 14.561], [6.413, 4.079, 23.342], [2.459, 5.831, 22.974], [2.902, 10.573, 19.1], [1.206, 2.325, 21.386], [4.474, 4.457, 19.714], [6.157, 5.739, 19.216], [6.457, 5.826, 21.386], [5.56, 0.792, 14.65], [1.207, 5.825, 21.388], [0.264, 4.175, 19.683], [3.78, 2.437, 16.508], [3.605, 0.582, 23.392], [9.179, 2.324, 21.578], [2.416, 10.561, 14.939], [1.168, 7.576, 23.349], [1.164, 0.581, 23.343], [7.831, 9.635, 18.846], [2.397, 5.078, 19.464], [8.077, 4.502, 16.542], [10.295, 0.575, 21.868], [4.126, 5.025, 15.252], [10.191, 6.413, 17.461], [1.589, 6.953, 16.854], [9.413, 3.763, 13.654], [10.559, 0.607, 14.269], [4.276, 9.956, 15.511], [9.115, 8.124, 18.276], [0.792, 8.86, 17.583], [0.818, 8.184, 14.996], [2.718, 4.615, 13.517], [8.775, 3.066, 12.016], [5.321, 7.572, 19.659], [9.277, 10.112, 12.527], [7.453, 8.315, 15.144], [0.996, 1.249, 17.016], [0.299, 10.07, 15.966], [10.314, 7.928, 19.809], [8.985, 9.195, 16.294], [7.431, 1.691, 12.686], [9.139, 6.841, 14.582], [3.361, 7.975, 16.363]]}, "run_times": ["melt and quench of 2 cells with the learned potential PET-MAD, 64 runs (165 atoms): 2,110 to 6,546 s each on 4 vCPUs (AMD EPYC, Intel Xeon).", "r²SCAN relaxation, 128 runs (165 atoms): 109 to 1,124 s each on 16 vCPUs (AMD EPYC, Intel Xeon).", "HSE06 single point, 4 runs (165 atoms): 453 to 757 s each on 16 vCPUs (AMD EPYC)."]}